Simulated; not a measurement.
{"material": "amorphous In₅₃Al₂₅Sn₂₂ oxide", "family": "amorphous oxide semiconductors", "design": {"base": "In", "second": "Sn", "second_percent": 22, "third": "Al", "third_percent": 25, "fourth": null, "fourth_percent": 0}, "nominal_atomic_percent": {"Al": 9.58, "In": 20.31, "O": 61.69, "Sn": 8.43}, "method": "The learned potential PET-MAD-S 1.6 cooled 6 melts of about 100 atoms (starting temperature 3400 to 4100 K) at 75 to 90 K/ps, with its pressure corrected to DFT's, to 45% of their starting temperature, and then to 300 K in a few ps. r²SCAN+rVV10 then relaxed each glass's atoms and volume at 0 K. Springs kept the hot anions from pairing. So fast a quench leaves more disorder than a real glass has, and the composition may really crystallise or unmix. VASP then calculated the cells in r²SCAN+rVV10 at one k-point, without spin. A cell counts as relaxed if no force is over 0.15 eV/Å. A learned potential proposes how the ions follow a strain or a field, and directions in which it slides are pinned. That can leave one cell's modulus a fifth too high. The moduli are Voigt's averages, an upper bound. Neighbours are counted within 1.32 times the cation's usual distance to its three nearest anions, and their means are over the cations. The mean bond length averages each kind of bond's median. The formation energy is from the elements' crystals and molecules, whose runs had their own cutoff and k-meshes, with no correction. The electrons' responses are plain r²SCAN's. ε∞ is from our DFT code, by perturbation theory on a 3×3×3 mesh, with the cells as VASP had relaxed them. The ions' part of κ is VASP's, with Born charges from a finite field at one k-point. The spectrum is VASP's, of independent electrons on a 3×3×3 mesh, with the empty bands raised by HSE06's shift. Tauc's line is fitted where α is 30,000 to 200,000 per cm, and no gap is given where it ends well below the cells' lowest transitions. The index is at 633 nm, from our DFT code's ε∞, with that spectrum's dispersion.", "check_against_measurements": {"summary": "Against measurements on dense films and bulk glasses of oxides and oxynitrides, this method's mean error, and its root-mean-square error in a change, were: density 1% low and 5% (45 cases); Young's modulus 18% low and 21% (29 cases); index 1% high and 3% (34 cases); dielectric constant κ 3% low and 37% (76 cases); Tauc gap 13% low and 23% (31 cases, and 1 with no value). Over amorphous materials of all sorts, they were 1% high and 2% for 50 bond lengths, and 1% high and 13% for 53 coordination numbers. No formation energy or thermal conductivity was compared. Those cases had ε∞ from VASP's finite field at one k-point, so the index and κ with our DFT code's ε∞ haven't been compared with measurements.", "properties": {"density": {"bar": "met", "least_change_taken_as_resolved": "12%"}, "Young's modulus": {"bar": "missed, with an error in a change of 21% (23% among films), against a bar of 11% and 64% for predicting no change", "least_change_taken_as_resolved": "26%"}, "refractive index": {"bar": "missed, with an error in a change of 4.1% among films, against a bar of 3.5% and 19% for predicting no change", "least_change_taken_as_resolved": "7%"}, "dielectric constant κ": {"bar": "missed, with an error in a change of 37% (45% among films), against a bar of 15% and 90% for predicting no change", "least_change_taken_as_resolved": "57%"}, "mean bond length": {"bar": "missed, with an error in a change of 2.7% among films, against a bar of 2% and 22% for predicting no change", "least_change_taken_as_resolved": "4%"}, "mean coordination number": {"bar": "missed, with an error in a change of 13% (15% among films), against a bar of 10% and 69% for predicting no change", "least_change_taken_as_resolved": "17%"}}}, "density_g_per_cm3": {"mean": 6.018, "standard_error": 0.045, "cells": 6}, "youngs_modulus_gpa": {"mean": 115.871, "standard_error": 3.78, "cells": 6}, "refractive_index": {"mean": 2.045, "standard_error": 0.008, "cells": 4}, "static_dielectric_constant": {"mean": 14.022, "standard_error": 0.557, "cells": 4}, "mean_coordination": {"mean": 5.377, "standard_error": 0.063, "cells": 6}, "mean_bond_length_angstrom": {"mean": 2.055, "standard_error": 0.004, "cells": 6}, "formation_energy_ev_per_atom": {"mean": -2.109, "standard_error": 0.014, "cells": 6}, "reuss_lower_bound_on_youngs_modulus_gpa": 107.747, "neighbours": {"Al": {"O": {"number": 4.534, "median_distance_angstrom": 1.794}}, "In": {"O": {"number": 5.664, "median_distance_angstrom": 2.156}}, "O": {"Al": {"number": 0.707, "median_distance_angstrom": 1.794}, "In": {"number": 1.858, "median_distance_angstrom": 2.156}, "Sn": {"number": 0.774, "median_distance_angstrom": 2.052}}, "Sn": {"O": {"number": 5.647, "median_distance_angstrom": 2.052}}}, "notes_on_the_results": {"remarks": ["HSE06's highest filled and lowest empty levels at Γ, which may be a defect's, lie 2.50, 2.49, 2.74, 2.56 eV apart in the cells. It puts the six levels on each side of the gap 1.11 eV further apart, on average, than r²SCAN does.", "No Tauc gap is given, since the fitted line ends below the cells' lowest transitions.", "The cells' own indices are 2.055, 2.054, 2.020, 2.052, and those cells' mean density is 6.021 g/cm³."]}, "run_times": ["r²SCAN response to a field in our DFT code, 4 runs (99 to 102 atoms): 27 to 29 s each on one H100."]}